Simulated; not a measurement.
{"film": "amorphous InGaZnO₄ of low density (5.53 g/cm³)", "atoms_in_a_cell": {"In": 24, "Ga": 24, "Zn": 24, "O": 96}, "method": "Plane-wave PAW calculations in our DFT code, on periodic amorphous cells of about 72 metal atoms, which a learned potential quenched and r²SCAN relaxed. The other methods are single points there, and the nuclei are at rest. DD-PBE0 has 1/ε∞ of exact exchange, and HISS is a double range-separated hybrid. DD-RSH-CAM has Thomas and Fermi's range here, counting the d shells, which isn't fitted to ε(q) as the published method's is. In the gaps that share is 0.292 and that range 1.27 Å⁻¹, while for ε∞ DD-PBE0's share is 1.11 over r²SCAN's ε∞ of the cell. The structures are from the one k-point (¼, ¼, ¼), and the levels and masses from a 2×2×2 mesh that includes Γ. Permittivities are by perturbation theory, with the field on a shifted 2×2×2 mesh. The middle of the smooth cutoff is at 540 eV, or 510 in the hybrids and 570 in TASK, and the ageing's trials were at 330.", "film's_making": "The film is modelled by 8 cubic, periodic and stoichiometric cells of 168 atoms, with no surface and no hydrogen of their own. A learned potential cooled each from a melt, at 10 K/ps from 1,900 to 700 K, in a swollen box that it then released, which left it less dense, with wider voids. r²SCAN relaxed the cells to zero pressure, though a cube keeps a shear stress of about 1 GPa, and aged them: it put a vacancy (neutral, and +2) or a proton at each O, or a hydride beside each metal atom, relaxed, undid that and relaxed again, and kept any form that was over 0.04 eV lower with no O–O or metal–metal bond. A wider search can still find lower ones. A sputtered or ALD film isn't made so, and its structure may differ.", "definitions": "The gap is from the highest filled level to the lowest empty one. The former is a localised tail state, so it isn't a Tauc gap. An edge's zero is the electrostatic potential within 0.5 Å of the O nuclei, less the free atom's, as a mean. It depends on the PAW datasets, so only changes between films in one method mean anything. Those aren't band offsets, since the zero moves with O's neighbours, as a core level does. The mass is the mean of three at the conduction band's minimum, with no carriers. The ions' part is harmonic and at fixed strain, and one soft mode can raise it greatly, so a film's is its cells' median. A metal atom is bonded to each O within 2.65 Å for In, 2.4 for Ga and 2.5 for Zn. The number of atoms that a state is spread over is the inverse of the sum of their shares' squares. Bragg strength is the mean of the three largest |⟨exp(ik·r)⟩|², and crystal-like atoms are counted by Steinhardt's q₆, each for the more ordered of the cations and the anions. A cell that passed 0.35 or 25% was dropped.", "known_errors": "In one cell of InGaZnO₄, Γ alone gave gaps within 0.05 eV (1.1%) of this mesh's in r²SCAN, TASK, HSE06, PBE0, DD-RSH-CAM and G₀W₀, and finer meshes raised r²SCAN's ε∞ by 0.4%. G₀W₀'s gap there, at Γ, was 21% wider from HSE06 than from r²SCAN. Before any ageing, eight cells of InGaZnO₄ that were three times as large had mean gaps at Γ 11 ± 4% narrower in r²SCAN and 7 ± 2% in HSE06 than eight of this size (with standard errors). So the gap isn't converged in size, probably since a larger cell holds a deeper tail state. In r²SCAN those cells were 1.3 ± 0.8% denser, and their mean bonds 0.1 to 0.2% longer. For ten cells drawn at random across the films, r²SCAN in VASP (at 600 eV, with its own PAW datasets) gave gaps at Γ 1.2 to 2.7% narrower than our DFT code's, and pressures of 0.8 to 1.1 GPa, which our DFT code's stiffnesses turn into 0.8 to 1.2% more volume. With harder datasets, at 750 eV and Γ alone, one of them had −0.6 GPa.", "lab_check": "Against measured films, r²SCAN's densities of InGaZnO₄, In₂O₃ and Ga₂O₃ were 2.3% off and the peaks of six bond lengths 0.9% (root mean squares), within our bars of 5 and 2%. Ten measured gaps, of eight compositions from In:Ga:Zn 1:0:1 to Ga₂O₃, were compared with the nearest of ours. On average HSE06's were 21% too narrow, which misses our bar of 15%, r²SCAN's 56%, TASK's 25% and those of G₀W₀ on r²SCAN 6%, while HISS's were 8% too wide, DD-PBE0's 9% and DD-RSH-CAM's 34%. A measured gap is an extrapolated onset, which leaves out the tail states that set these. HSE06's changes with composition were off by 18% of the measured changes (0.14 eV), within our bar of 50%. With no bar set, for InGaZnO₄ and Ga₂O₃ the root of DD-PBE0's ε∞ was 3 to 5% under the refractive index at 620 to 980 nm, and that ε∞ with the ions' part was 1 and 10% over the static permittivity. The masses and edges weren't checked.", "cell": 2, "structure_in_r²SCAN": {"cube's_side_Å": 12.9385, "positions_Å": ["In 4.216 2.733 7.454", "In 5.885 0.807 2.507", "In 2.549 0.044 7.769", "In 8.554 6.252 2.117", "In 11.954 3.628 11.546", "In 11.441 9.877 7.374", "In 5.295 8.518 12.470", "In 7.325 9.330 10.310", "In 1.692 1.939 10.451", "In 1.456 6.419 12.103", "In 1.026 8.232 2.377", "In 1.975 9.905 7.830", "In 12.249 12.716 8.692", "In 6.329 0.308 6.231", "In 3.631 10.771 2.391", "In 4.044 6.148 1.662", "In 0.244 2.899 4.710", "In 9.654 1.521 9.759", "In 5.619 3.571 4.742", "In 12.791 11.443 1.391", "In 0.232 12.683 5.523", "In 10.071 0.866 6.130", "In 8.153 3.775 6.937", "In 10.832 3.542 2.007", "Ga 3.641 7.949 10.003", "Ga 9.420 0.379 0.947", "Ga 1.116 4.838 9.038", "Ga 12.092 9.979 4.024", "Ga 9.554 5.049 9.374", "Ga 0.853 4.827 2.102", "Ga 3.244 3.086 2.897", "Ga 6.881 3.265 9.662", "Ga 4.125 7.452 7.132", "Ga 11.579 6.063 3.872", "Ga 8.829 8.321 7.515", "Ga 6.293 8.751 2.654", "Ga 12.889 10.083 10.896", "Ga 10.450 8.190 10.097", "Ga 4.951 10.489 8.440", "Ga 6.455 5.418 12.248", "Ga 11.761 5.326 6.963", "Ga 2.335 9.382 12.861", "Ga 3.099 0.536 0.600", "Ga 3.273 0.535 4.663", "Ga 7.422 11.159 0.383", "Ga 8.645 2.886 3.710", "Ga 6.860 12.609 10.508", "Ga 9.261 11.021 5.580", "Zn 10.023 11.470 11.259", "Zn 7.764 11.584 3.354", "Zn 6.996 6.702 5.301", "Zn 2.610 11.872 10.736", "Zn 8.266 11.601 8.303", "Zn 0.249 7.716 9.002", "Zn 9.144 8.407 4.438", "Zn 2.632 5.101 6.263", "Zn 3.758 4.781 9.700", "Zn 0.641 1.801 0.977", "Zn 6.500 6.483 9.271", "Zn 12.519 2.549 7.850", "Zn 10.729 6.155 12.339", "Zn 4.445 1.753 10.660", "Zn 3.876 7.743 4.411", "Zn 3.393 3.711 12.890", "Zn 10.752 8.287 1.597", "Zn 5.018 10.860 5.091", "Zn 8.811 3.529 12.311", "Zn 6.176 3.759 1.615", "Zn 12.609 0.050 11.722", "Zn 11.024 0.285 3.312", "Zn 6.885 1.358 12.591", "Zn 0.697 7.646 5.784", "O 11.089 0.127 10.479", "O 6.563 11.179 9.332", "O 3.216 3.263 11.072", "O 11.471 11.954 6.793", "O 9.726 1.849 2.535", "O 4.840 9.408 3.701", "O 0.996 12.937 10.098", "O 12.528 10.666 9.148", "O 10.764 9.701 5.245", "O 5.586 7.549 1.383", "O 9.688 7.212 0.583", "O 6.208 12.535 4.260", "O 9.454 9.694 10.462", "O 9.628 12.438 4.426", "O 6.295 1.458 10.473", "O 7.027 9.614 12.278", "O 10.255 7.222 3.291", "O 6.194 2.373 6.509", "O 8.622 7.402 6.013", "O 3.329 11.379 8.951", "O 7.460 5.015 0.829", "O 9.226 4.512 3.018", "O 4.816 5.007 0.060", "O 4.608 4.406 2.822", "O 5.614 2.107 0.813", "O 9.051 2.568 5.465", "O 8.103 10.071 4.529", "O 1.725 10.311 11.409", "O 12.519 5.575 11.846", "O 6.462 12.370 12.252", "O 12.772 5.952 8.395", "O 11.294 0.104 1.379", "O 5.598 11.351 6.857", "O 1.281 0.026 0.849", "O 12.908 3.889 6.538", "O 0.579 8.853 4.299", "O 7.133 4.799 5.442", "O 3.800 3.782 5.685", "O 2.191 5.231 0.830", "O 9.183 10.193 7.328", "O 1.045 8.082 0.281", "O 12.576 11.725 3.684", "O 7.447 8.099 8.680", "O 12.810 3.457 1.337", "O 11.889 9.585 2.174", "O 8.618 12.604 9.949", "O 10.888 1.479 8.016", "O 0.637 0.949 7.439", "O 8.839 1.586 12.522", "O 3.411 11.699 4.266", "O 1.674 10.221 1.674", "O 6.314 6.922 11.232", "O 2.863 7.299 2.897", "O 10.119 3.538 10.411", "O 4.269 1.797 3.706", "O 4.999 9.234 9.985", "O 4.504 6.679 8.804", "O 12.058 6.489 5.585", "O 7.427 7.482 3.410", "O 8.333 12.650 6.696", "O 4.270 12.616 1.658", "O 8.138 2.423 8.613", "O 0.231 3.305 9.619", "O 10.424 4.236 0.079", "O 10.141 4.765 7.625", "O 4.006 9.881 0.490", "O 12.229 8.360 10.638", "O 5.159 7.096 5.672", "O 2.572 4.298 8.043", "O 7.182 3.946 11.359", "O 0.141 1.943 11.986", "O 3.303 1.546 8.993", "O 12.124 11.142 12.221", "O 1.551 1.184 4.599", "O 7.743 12.850 1.804", "O 2.742 2.343 1.218", "O 9.198 11.630 0.045", "O 3.264 0.506 11.703", "O 11.821 4.230 3.767", "O 9.900 6.458 10.522", "O 3.364 7.744 11.841", "O 7.730 5.015 8.841", "O 2.531 6.980 6.127", "O 0.270 8.779 7.276", "O 1.729 3.944 3.505", "O 2.135 5.750 10.288", "O 5.232 3.739 9.037", "O 2.054 8.402 9.255", "O 12.874 6.376 2.515", "O 6.871 2.682 3.272", "O 3.959 9.269 7.283", "O 10.543 8.094 8.238", "O 6.905 10.321 1.964", "O 1.597 11.505 6.621", "O 3.963 0.781 6.387", "O 11.785 1.312 4.881"], "greatest_shear_stress_from_being_held_cubic_GPa": 0.6}, "network_in_r²SCAN": {"percent_of_atoms_by_their_number_of_bonds": {"In": {"5": 50, "6": 50}, "Ga": {"4": 75, "5": 25}, "Zn": {"3": 8, "4": 62, "5": 29}, "O": {"3": 51, "4": 49}}, "bonds'_quartiles_Å": {"In–O": [2.104, 2.155, 2.215], "Ga–O": [1.842, 1.866, 1.904], "Zn–O": [1.923, 1.974, 2.059]}, "percent_of_linked_polyhedra_that_share": {"a corner": 80, "an edge": 19, "a face": 0}, "radius_of_a_cell's_widest_void_to_the_nuclei_Å": 2.5, "Bragg_strength": 0.14, "percent_of_crystal-like_atoms": 2, "mean_Bader_charges_e": {"In": 1.95, "Ga": 1.94, "Zn": 1.31, "O": -1.3}}, "edge_states_in_HSE06": {"highest_filled": {"atoms_that_it_is_spread_over": 10, "percent_on": {"In": 1, "Ga": 2, "Zn": 17, "O": 80}}, "lowest_empty": {"atoms_that_it_is_spread_over": 154, "percent_on": {"In": 21, "Ga": 13, "Zn": 15, "O": 51}}}, "warnings_on_these_values": ["permittivities: soft_polar_mode"], "values": {"gap, in eV": {"r²SCAN": 1.25, "TASK": 2.22, "HSE06": 2.41, "HISS": 3.3, "DD-PBE0": 3.51, "DD-RSH-CAM": 4.37, "G₀W₀ on r²SCAN": 2.99}, "valence edge against a reference at the O atoms, in eV": {"r²SCAN": -9.95, "TASK": -10.43, "HSE06": -10.82, "HISS": -11.81, "DD-PBE0": -11.54, "DD-RSH-CAM": -12.42}, "conduction edge against a reference at the O atoms, in eV": {"r²SCAN": -8.71, "TASK": -8.21, "HSE06": -8.41, "HISS": -8.51, "DD-PBE0": -8.02, "DD-RSH-CAM": -8.05}, "electron's effective mass, in m₀": {"r²SCAN": 0.243, "TASK": 0.297, "HSE06": 0.266}, "optical permittivity ε∞": {"r²SCAN": 3.95, "DD-PBE0": 3.55}, "ions' part of the static permittivity": {"r²SCAN": 8.9}, "density, in g/cm³": {"r²SCAN": 5.78}, "mean In–O bond, in Å": {"r²SCAN": 2.174}, "mean Ga–O bond, in Å": {"r²SCAN": 1.889}, "mean Zn–O bond, in Å": {"r²SCAN": 2.015}, "mean number of bonds of In": {"r²SCAN": 5.5}, "mean number of bonds of Ga": {"r²SCAN": 4.25}, "mean number of bonds of Zn": {"r²SCAN": 4.21}, "mean number of bonds of O": {"r²SCAN": 3.49}}, "ageing_in_r²SCAN": {"trials": 887, "of_which_lowered_the_cell": 13, "lower_forms_taken": 11, "each_cell's_fall_in_energy_eV": [2.84], "like_trials_afterwards_at_random_sites": 24, "falls_of_over_0.04_eV_in_those": []}, "note_on_the_runs": "A run of the ageing, or of its test, holds dozens to hundreds of relaxations, of which only the longest gives the steps and atoms below. A figure in a warning there is one run's.", "run_times": ["anneals by molecular dynamics, and relaxations with a learned potential, and not DFT, 7 runs (168 atoms): 155 to 1,146 s each on one shared H100.", "r²SCAN relaxation of the atoms and the volume, in our DFT code, 3 runs (168 atoms): 12 to 15 s each on one H200.", "r²SCAN relaxations that age the cell, in our DFT code, 3 runs (168 to 169 atoms): 1,019 to 1,220 s each on one H200.", "permittivities by perturbation theory, in r²SCAN and then DD-PBE0, in our DFT code (168 atoms): 169 s on one H200.", "single points in r²SCAN, TASK, HSE06, HISS, DD-PBE0, DD-RSH-CAM, with the search for lower states, in our DFT code (168 atoms): 197 s on one H200.", "G₀W₀ on r²SCAN, in our DFT code (168 atoms): 44 s on one H200.", "effective masses by perturbation theory, in r²SCAN, TASK and HSE06, in our DFT code (168 atoms): 33 s on one H200.", "r²SCAN relaxations that test the cell's ageing, in our DFT code (167 atoms): 80 s on one H200."]}